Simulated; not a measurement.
{"formula": "TlMgVO4", "space_group": "F-43m", "property": "band gap", "method": {"name": "HSE06, without phonons or spin–orbit coupling, but for the values that name the coupling", "program": "dft"}, "notes": ["The change that spin–orbit coupling makes to the gap is from HSE06 made self-consistent with it."], "values": {"band_gap_eV": 5.02, "gap_type": "direct", "valence_top_at": "L", "conduction_bottom_at": "L", "least_direct_gap_eV": 5.02, "band_gap_with_spin_orbit_eV": 4.5, "gap_type_with_spin_orbit": "indirect, but nearly direct", "least_direct_gap_with_spin_orbit_eV": 4.52}, "structure": {"cell": {"a": 8.308}, "sites": [["Tl", "4a", 0, 0, 0], ["Mg", "4c", 0.25, 0.25, 0.25], ["V", "4b", 0.5, 0.5, 0.5], ["O", "16e", 0.3818, 0.3818, 0.3818]], "relaxed_in": "r²SCAN", "starting_structure": "a calculated one from the Alexandria database"}, "ground_state": {"method": "r²SCAN", "program": "dft", "energy_above_hull_meV_per_atom": 94, "band_gap_eV": 3.94, "band_gap_with_spin_orbit_eV": 3.48, "magnetic_order": "none"}, "notes_on_the_results": {"on_the_method": {"known_error": "In our tests on 35 oxides of early transition metals to which it gave over 4 eV, HSE06's gap was always wider than the measured one, mostly an edge of absorption, by 1.0 eV on average."}}, "run_times": {"this_property": ["HSE06 single point with band energies, 2 runs (7 atoms, bands at 2 k-points): 6 s (3×3×3 k-mesh) and 12 s (4×4×4 k-mesh) on 16 vCPUs (Intel Xeon).", "HSE06+SOC single point with band energies (7 atoms, 3×3×3 k-mesh, bands at 2 k-points): 48 s on 16 vCPUs (Intel Xeon).", "Together these used 18 vCPU-minutes."]}}